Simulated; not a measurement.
{"formula": "La4CoCl5", "space_group": "C2/m", "property": "effective masses", "method": {"name": "r²SCAN+rVV10 without spin–orbit coupling or phonons, as the bare bands' conductivity masses, averaged over each edge's carriers at 300 K", "program": "The DFT code and BoltzTraP2 26.3.1", "known_error": "We have no test on the edges of a gap that may lie between d levels, whose masses depend strongly on the functional."}, "notes": ["A carrier's mass is the harmonic mean over directions.", "The distance to the next band is the least at one k-point, among the states within 0.1 eV of the edge.", "Coordinates of k are in the reciprocal axes of the conventional cell."], "caution": "Some of these results are doubtful; see the notes after them.", "values": {"electron_mass_mₑ": 1.2, "electron_masses_by_direction_mₑ": {"along b": 0.87, "at 11° from c": 0.97, "at 11° from the normal to the bc plane": 2.6}, "electron_density_of_states_mass_mₑ": 1.3, "effective_density_of_conduction_states_at_300_K_per_cm3": 3.7e+19, "conduction_bottom_at": "zone-boundary point k = (1, 0, −0.5)", "distance_to_the_next_conduction_band_eV": 0.45, "hole_mass_mₑ": 2.2, "hole_masses_by_direction_mₑ": {"along b": 1.1, "at 16° from [10−1]": 2.8, "at 23° from the normal to the bc plane": 8.2}, "hole_density_of_states_mass_mₑ": 3.9, "effective_density_of_valence_states_at_300_K_per_cm3": 2e+20, "valence_top_at": "Γ", "distance_to_the_next_valence_band_eV": 0.21}, "structure": {"cell": {"a": 17.016, "b": 4.635, "c": 7.814, "beta": 123.44}, "sites": [["La", "4i", 0.147, 0, 0.0419], ["La", "4i", 0.4358, 0, 0.6834], ["Co", "2a", 0, 0, 0], ["Cl", "2c", 0, 0, 0.5], ["Cl", "4i", 0.2609, 0, 0.6676], ["Cl", "4i", 0.3597, 0, 0.1963]], "relaxed_in": "r²SCAN+rVV10", "starting_structure": "a calculated one from the Alexandria database"}, "ground_state": {"method": "r²SCAN+rVV10", "program": "dft", "energy_above_hull_meV_per_atom": 22, "magnetic_order": "none"}, "notes_on_the_results": {"notes": ["The gap of these bands, 0.18 eV, is well under HSE06's with spin–orbit coupling, 0.49, but HSE06 can overstate the gaps of such compounds, so either may be the nearer.", "The remaining notes are on the crystal's structure and ground state.", "The crystal's relaxation moved far from the starting structure.", "In r²SCAN+rVV10, a gap as narrow as this crystal's is often half the real one, or less."]}, "run_times": {"this_property": ["r²SCAN+rVV10 single point with band energies, 5 runs (10 atoms, 96 k-points): from 7 s (bands at 64 k-points) to 24 s (bands at 320 k-points) on 16 vCPUs, summing to 62 s.", "BoltzTraP2, band interpolation and Boltzmann transport (10 atoms, 4 bands, 565 irreducible k-points): 11 s on 4 vCPUs (AMD EPYC).", "Together these used 17 vCPU-minutes."]}}